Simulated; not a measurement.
{"step": "MoOCl4* + BH2* → MoOCl3* + BH2Cl*", "face": "Mo(111)", "about": "Part of a network of reactions for the thermal atomic layer deposition of Mo on itself. The slab was cut from the crystal at rev-vdW-DF2's lattice (a = 3.149 Å), and is 9.7 Å thick, with its lowest 50% of atoms held. In rev-vdW-DF2 its surface energy is 8% above that of the lowest face that was tried, (110). In rev-vdW-DF2's tests of this slab with Cl, CO and an adatom, a finer k-mesh than the energies' moved an energy of adsorption by up to 0.03 eV (1.5%), a wider cell (where the site was the same) by 0.010 eV (0.6%), and more held layers by 0.06 eV (3.7%), where the percentages are of those energies' mean size.", "method": "Plane-wave PAW DFT in our DFT code. rev-vdW-DF2 made the structures and vibrations, from starts that learned potentials proposed, and r²SCAN+rVV10, optB88-vdW and RPBE are single points on those structures. optB88-vdW is close kin to rev-vdW-DF2, so their agreement shows little, and RPBE has no dispersion, so it binds large fragments too weakly. A star marks what is adsorbed. Each fragment is alone in its cell on a clean face, where a film that grows is crowded and rough. Energies are electronic, with no zero-point energy unless they say so. The slab is Mo84, with its lowest 42 atoms held, in a cell of 1.20 nm² by 27.5 Å, with a dipole correction. Its k-mesh is 2×2 shifted for structures and 3×3 shifted for energies, which are extrapolated from a Gaussian smearing of 0.2 eV. Each energy had a search for lower electronic states. rev-vdW-DF2's also tested for a magnet, and the other methods have spin only where it found one. Wavenumbers are with the slab held still, so by the reduced mass the stretch of a bond to one of its atoms is too low, by up to about half where that atom is much the lighter. Reactants and products are each at their lowest found, and apart, from runs that aren't among those timed here. For a metal complex that any cycle doses, a whole silane, H2, O2, O3 and N2O, that is only among the forms in which it lands from the gas. Atoms count as bonded within 1.22 times the sum of their covalent radii plus 0.1 Å, and hollows of different stacking aren't told apart.", "search": "The learned potential PET-MAD began 36 scans and 80 guesses with the bonds half made, and refined the lowest. Another learned potential climbed from 32 copies of the lowest tops. DFT tried 1 of the lowest paths, and a lower one may exist. Moves between sites and conformers are taken to be faster than the step. One calculator jumped between all these structures, which is the likely cause of any warning on its trajectory's energy.", "known_errors": ["Against 15 barriers of small molecules on Ru, Rh, Ir and NiAl, derived from measurements (three are those of functionals that match molecular beams, one of them RPBE), the mean absolute error was 0.41 eV (46% of the mean size) in rev-vdW-DF2, 0.50 (55%) in r²SCAN+rVV10, 0.35 (39%) in optB88-vdW and 0.16 (18%) in RPBE. On average rev-vdW-DF2 put the 7 from the gas 0.56 eV (77%) too low, the 5 splittings on the surface 0.29 eV (31%) too low and the 3 recombinations 0.28 eV (22%) too high. In rev-vdW-DF2, 29 differences between them of over 0.2 eV (0.87 on average) were 58% off, and 86% had the right sign. So rev-vdW-DF2 missed our pass mark (0.2 eV and 25%, with differences under 50% off and 85% right in sign). RPBE met it. Trends between faces are barely tested. No measured case had a halogen, a precursor or a large ligand, or was on Mo or a silicide.", "In all 26 whole reactions that were checked against tabulated enthalpies (of metal halides, carbonyls and RuO₄), all four methods put the way from the gaseous precursor to the film too far uphill, by a mean 1.6 to 1.9 eV a molecule (47% to 57% of the mean size). Their spread doesn't show this error, and how it's shared among the steps is unknown.", "A random 162 steps were searched again on PET-MAD alone, about three times as hard and from another seed. In rev-vdW-DF2 its top was over 0.1 eV lower (about 14% of a typical barrier) in 24, and that much higher in 11. Only 10 of the lower ones were converged saddles that lead to the products, and those were at most 0.5 eV lower.", "As a test of the program alone, VASP made r²SCAN+rVV10 single points on the same structures for 1099 steps of smaller fragments without spin. Its barriers differed from our DFT code's by a mean 0.004 eV (0.6% of their mean size), and by at most 0.03."], "outcome": "On the lowest proposed path DFT couldn't converge this step's saddle, so the barrier is only an estimate, which may be too high or too low. The top is no stationary point: DFT relaxed it with its reacting coordinates held where PET-MAD's path was highest, and with springs on any other bond within the adsorbate that was about to part. Its distances from the slab were held too, as a first relaxation slid away from that point or was otherwise unsound. ", "in_rev-vdW-DF2": {"apart": {"BH2*": "B to 4 Mo; H to 1 Mo (×2)", "BH2Cl*": "B to 3 Mo; H to 1 Mo (×2); Cl to 1 Mo"}, "along_the_path": {"before": {"eV_against_the_top_on_the_structures_mesh": 0.08, "parting_Mo1–Cl3_Å": 2.54, "forming_Cl3–B7_Å": 4.0, "bonded": "Mo to 6 Mo; Cl to 2 Mo (×2); Cl to 1 Mo; O to 3 Mo; B to 4 Mo; H to 1 Mo (×2)"}, "top": {"eV_against_the_top_on_the_structures_mesh": 0.0, "parting_Mo1–Cl3_Å": 3.68, "forming_Cl3–B7_Å": 3.29, "bonded": "Mo to 7 Mo; Cl to 3 Mo (×2); Cl to 1 Mo; O to 2 Mo; B to 4 Mo; H to 1 Mo (×2)"}, "after": {"eV_against_the_top_on_the_structures_mesh": -0.87, "parting_Mo1–Cl3_Å": 5.22, "forming_Cl3–B7_Å": 1.89, "bonded": "Mo to 7 Mo; Cl to 1 Mo (×3); Cl to 2 Mo; O to 2 Mo; B to 3 Mo; H to 1 Mo (×2)"}}, "at_the_top": {"bonds_to_the_slab_Å": {"Mo1–Mo(s)": [2.71, 2.71, 2.75, 2.96, 2.99, 3.21, 3.21], "Cl3–Mo(s)": [2.46, 2.5, 2.91], "Cl4–Mo(s)": [2.32], "Cl5–Mo(s)": [2.52, 2.63, 2.82], "O6–Mo(s)": [1.98, 2.1], "B7–Mo(s)": [2.25, 2.32, 2.35, 2.38], "H8–Mo(s)": [1.94], "H9–Mo(s)": [1.95]}, "own_bonds_Å": {"Mo1–Cl2": 2.33, "Mo1–Cl4": 2.66, "Mo1–Cl5": 2.87, "Mo1–O6": 2.09, "B7–H8": 1.26, "B7–H9": 1.28}, "bader_charge_e": -3.03, "bader_charges_e": {"Mo1": 0.89, "Cl2": -0.51, "Cl3": -0.57, "Cl4": -0.52, "Cl5": -0.59, "O6": -1.04, "B7": 0.35, "H8": -0.51, "H9": -0.53}, "work_function_eV": {"clean": 4.27, "with_it": 5.16}, "d_band_centre_of_the_bonded_atoms_when_clean_eV": -0.16, "largest_move_of_a_slab_atom_Å": 0.18, "wavenumbers_cm-1": "54i 42i 62 86 91 114 118 150 160 162 176 194 222 261 274 309 334 386 416 460 506 547 562 1027 1373 1916 2074", "structure_Å": "Mo1 0.00 0.00 1.18; Cl2 0.75 0.11 3.38; Cl3 2.01 -3.04 1.66; Cl4 -1.62 -1.70 2.42; Cl5 -2.52 1.27 1.67; O6 1.84 0.99 1.14; B7 -0.28 -5.20 0.69; H8 0.62 -5.12 1.58; H9 -1.30 -5.28 1.46; Mo(s) 0.20 -0.09 -1.57; Mo(s) -2.31 0.38 -0.69; Mo(s) 1.03 -2.48 -0.58; Mo(s) 1.89 1.88 -0.62; Mo(s) -0.71 2.39 0.11; Mo(s) 2.71 -0.65 0.16; Mo(s) -1.46 -2.03 0.13; Mo(s) 1.88 -4.94 0.11; Mo(s) -4.81 0.92 0.07; Mo(s) -0.62 -4.44 -1.53; Mo(s) 0.25 -6.99 -0.74; Mo(s) -2.23 -6.30 0.09"}}, "notes": ["MoOCl4* has no energy, as it relaxed to MoOCl* + 3 Cl*.", "MoOCl3* has no energy, as it relaxed to MoOCl* + 2 Cl*.", "Past the top further bonds part, to give MoOCl2* + BH2Cl* + Cl*, so the path doesn't end at the equation's products, and any backward rate follows only from detailed balance."], "run_times": ["a search for a fragment's poses with the learned potential PET-MAD (90 atoms): 1,105 s on 16 vCPUs (AMD EPYC).", "a search for a step's saddles with the learned potential PET-MAD (93 atoms): 2,248 s on 16 vCPUs (AMD EPYC).", "rev-vdW-DF2 search for a saddle and its ends in our DFT code, with the learned potential PET-MAD choosing the steps (93 atoms): 8,146 s on 16 vCPUs (AMD EPYC).", "rev-vdW-DF2 relaxation of a slab in our DFT code (84 atoms): 71 s on 16 vCPUs (Intel Xeon).", "rev-vdW-DF2 single point on a slab in our DFT code, with a search for lower electronic states, 2 runs (84 atoms): 73 to 595 s each on 16 vCPUs (AMD EPYC, Intel Xeon).", "r²SCAN+rVV10 single point on a slab in our DFT code, with a search for lower electronic states, 2 runs (84 to 93 atoms): 220 to 483 s each on 16 vCPUs (AMD EPYC).", "optB88-vdW single point on a slab in our DFT code, with a search for lower electronic states, 2 runs (84 to 93 atoms): 70 to 110 s each on 16 vCPUs (AMD EPYC).", "RPBE single point on a slab in our DFT code, with a search for lower electronic states, 2 runs (84 to 93 atoms): 80 to 129 s each on 16 vCPUs (AMD EPYC).", "searches for saddles and their ends with a learned potential, and not DFT (93 atoms): 32 s on one shared H100.", "rev-vdW-DF2 relaxation of a held top in our DFT code, with the learned potential PET-MAD choosing the steps (93 atoms): 206 s on 16 vCPUs (AMD EPYC).", "a run of our DFT code that needed more memory (93 atoms): 789 s on 16 vCPUs (AMD EPYC).", "rev-vdW-DF2 single point on a slab in our DFT code, with a search for lower electronic states (93 atoms): 283 s on 32 vCPUs (AMD EPYC).", "rev-vdW-DF2 force constants of an adsorbate by finite differences in our DFT code, 2 runs (93 atoms): 728 to 892 s each on 16 vCPUs (AMD EPYC)."]}